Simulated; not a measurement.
{"formula": "NiPd3Sb8", "space_group": "R-3", "property": "Mössbauer parameters", "of": {"nucleus": "121Sb"}, "method": {"name": "r²SCAN", "program": "dft", "known_error": "In our tests its isomer shifts missed 16 measured ones by 0.5 mm/s on average, and its quadrupole couplings missed 83 measured ones of various elements, three of them Sb's, by 10% in the median."}, "notes": ["The parameters are for atoms at rest. Velocities are for the γ ray of 37.13 keV. The coupling is eQVzz, for the ground level's tabulated quadrupole moment Q of −543 mb (Stone, IAEA, INDC(NDS)-0833, 2021). A site's number counts its element's sites in the structure's order.", "The isomer shift is against InSb, from the density at the nucleus by a straight line that is fitted to the measured shifts of 16 sites. In our tests that line put InSb itself at +0.47 mm/s, and not at zero. How well it ranks similar crystals hasn't been tested.", "Spin–orbit coupling is left out, which can move the gradients at and beside Sb. In our tests it moved some heavy elements' by next to nothing, and Bi's in Bi₂Se₃ by over half."], "values": {"sites": {"Sb1": {"isomer_shift_mm_per_s": -0.97, "quadrupole_coupling_mm_per_s": -2.87, "Vzz_1e21_V_per_m2": 6.56, "asymmetry": 0, "Vzz_axis": "along c (towards a neighbouring Sb)"}, "Sb2": {"isomer_shift_mm_per_s": -1.16, "quadrupole_coupling_mm_per_s": -2.28, "Vzz_1e21_V_per_m2": 5.2, "asymmetry": 0.67, "Vzz_axis": "towards a neighbouring Sb"}}, "mean_isomer_shift_mm_per_s": -1.11}, "structure": {"cell": {"a": 9.124, "c": 11.235}, "sites": [["Ni", "3a", 0, 0, 0], ["Pd", "9e", 0.5, 0, 0], ["Sb", "6c", 0, 0, 0.3744], ["Sb", "18f", 0.0022, 0.2439, 0.1215]], "relaxed_in": "r²SCAN", "starting_structure": "a guess, made by putting other elements into another crystal's structure, and relaxing or resizing it with learned potentials"}, "ground_state": {"method": "r²SCAN", "program": "dft", "energy_above_hull_meV_per_atom": 13, "magnetic_order": "none"}, "notes_on_the_results": {"notes": ["By Löwdin's projections, Sb1's valence shell holds 1.71 s and 3.28 p electrons, of which the p orbital along the axis of Vzz holds 1.00 electrons, and the two across it 1.14 each on average; Sb2's valence shell holds 1.74 s and 3.28 p electrons, of which the p orbital along the axis of Vzz holds 1.01 electrons, and the two across it 1.14 each on average. These counts move charge from anions to cations, so they compare only between sites with like neighbours, and to about 0.03 electron. In our tests an imbalance of under 0.2 electron followed the gradient poorly. In a few test crystals an s electron was worth about −19 mm/s of shift, and a p electron +1."]}, "run_times": {"this_property": ["r²SCAN single point with electric field gradients, 2 runs (12 atoms): 14 s (686 k-points) and 14 s (432 k-points) on 16 vCPUs (AMD EPYC).", "r²SCAN single point (12 atoms, 432 k-points): 20 s on 16 vCPUs (AMD EPYC).", "Together these used 13 vCPU-minutes."]}}